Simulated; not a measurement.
{"formula": "Sc2HfAs3", "space_group": "I4/mmm", "property": "orbital make-up of the electronic states", "method": {"name": "r²SCAN, with Löwdin's projections of the states", "program": "our DFT code", "known_error": "In our tests on 61 crystals, our DFT code and VASP agreed within 0.05 eV on a centre and 1 point on a share nine times in ten, but another choice of orbitals often changes a share by 10 to 60% of itself, and typically moves a centre by 0.1 eV, or by 0.3 for an early metal's d and 0.7 for a metal's p."}, "notes": ["Our DFT code projects the states on free atoms' orbitals, made orthogonal by Löwdin's method, and our own script averages over energy, so counts and shares are approximate.", "A shell's centre is the mean energy of the middle 80% of its filled states, over all its element's atoms, and its marks are the means around their 10% and 90% points. Its count includes its share of the bonds, so a formally empty shell has one too.", "Energies are from the Fermi level, and states are counted down to −17 eV. A shell may have gaps between its marks, so its centre is a mean and needn't be a level. Weight in a distant band can pull a mark far out, and the centre too.", "Densities of states are of both spins, and are converged to about 5%, except beside narrow peaks and in dips. Those at the Fermi level are averaged over about 0.1 eV, so beside a steep edge they take in its tail.", "The rest of the states lies in shells that aren't named, such as most elements' outer s, or in no orbital, as between the atoms. Most metals' empty p shells aren't projected on, so their neighbours' counts and shares take in part of that weight.", "The d shell of Sc is wide enough to take in part of the neighbours' states, so its weight in the filled states and at the Fermi level can be too high.", "These states are calculated without spin–orbit coupling, which would split Hf 5d."], "values": {"filled_shells": {"Sc 3d": {"electrons_per_atom": 1.8, "centre_eV": -3.06, "lower_mark_eV": null, "upper_mark_eV": -1.0}, "Hf 5d": {"electrons_per_atom": 3.0, "centre_eV": null, "lower_mark_eV": null, "upper_mark_eV": -1.0}, "As 4s": {"electrons_per_atom": 1.5, "centre_eV": -11.59, "lower_mark_eV": -12.4, "upper_mark_eV": -10.2}, "As 4p": {"electrons_per_atom": 4.0, "centre_eV": -3.55, "lower_mark_eV": -5.3, "upper_mark_eV": -2.0}}, "states_at_the_fermi_level_per_eV_per_atom": 0.25, "mean_states_per_eV_per_atom_in_ranges_from_the_fermi_level": {"−1.5 to 0 eV": 0.15, "−0.3 to 0 eV": 0.23, "0 to 0.3 eV": 0.3, "0 to 1.5 eV": 0.58}, "shares_at_the_fermi_level_percent": {"Sc 3d": 44, "Hf 5d": 35, "As 4p": 16, "As 4s": 1, "the rest": 5}, "states_at_the_fermi_level_per_eV_per_atom_of_its_element": {"Sc 3d": 0.33, "Hf 5d": 0.53, "As 4s": 0.004, "As 4p": 0.08}}, "structure": {"cell": {"a": 3.848, "c": 16.307}, "sites": [["Sc", "4e", 0, 0, 0.3321], ["Hf", "2a", 0, 0, 0], ["As", "2b", 0, 0, 0.5], ["As", "4e", 0, 0, 0.1654]], "relaxed_in": "r²SCAN", "starting_structure": "a calculated one from the Alexandria database"}, "ground_state": {"method": "r²SCAN", "program": "our DFT code", "energy_above_hull_meV_per_atom": 9, "magnetic_order": "none"}, "notes_on_the_results": {"notes": ["Part of Hf 5d lies far down, among the s bands, which pull its lower mark down to −9.4 eV, and can pull its centre too, which comes out at −3.81 eV, so neither is given as a value.", "Part of Sc 3d lies far down, among the s bands, which pull its lower mark down to −8.1 eV, so that isn't given as a value.", "Within 1.5 eV of the Fermi level the density of states, per eV and atom and averaged over about 0.1 eV, is highest (1.04) at the upper end of that range. Within 1.5 eV of the Fermi level it is lowest (0.11) at −1.10 eV."]}, "run_times": {"this_property": ["Our DFT code, r²SCAN single point with density of states (6 atoms, 10×10×10 k-mesh, 18×18×18 k-mesh for the density of states): 20 s on 16 vCPUs (AMD EPYC)."]}}